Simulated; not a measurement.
{"formula": "LaMg15", "space_group": "P-6m2", "property": "optical response and colour of a metal", "method": {"name": "r²SCAN", "program": "dft", "known_error": "In our tests on 21 metals, its reflectance near 633 nm missed the measured one by 4 percentage points in the median, but by 19 to 28 in copper, TiN and AuAl₂, and in an earlier test by 38 in VN."}, "notes": ["The spectrum is that of independent particles, without local fields or spin–orbit coupling. The free electrons' damping isn't calculated, but taken as 0.1 eV. The transitions between bands are smeared by 0.1 eV, and their lifetimes, which would smooth peaks and dips, are left out.", "A reflectance is a flat surface's at normal incidence, and the colour is that of its mirror reflection in daylight. They and ε are means over polarisations. The film is free-standing and has that mean ε, and the sunlight is AM1.5G. The sphere is far smaller than the wavelength, and a value for a range is a mean over photon energy.", "r²SCAN misplaces the f levels of La, so the transitions from or to them are unreliable.", "The lowest plasmon is taken as the first energy at which ε₁ rises through zero with an ε₂ under 2, or under 5 if that zero is sharp. The strongest peak of energy loss can lie far higher. Over 8 eV ε₁ often grazes zero, so the plasmon can be many eV wide, and another zero could have counted. Its energy hasn't been tested against measurement."], "values": {"unscreened_plasma_energy_of_free_electrons_eV": 3.71, "least_unscreened_plasma_energy_over_polarisations_eV": 2.5, "polarisation_of_plasmon_and_onset": "across c", "lowest_plasmon_eV": 10.83, "interband_onset_eV": null, "reflectance_percent": {"450 nm": 84, "550 nm": 83, "633 nm": 83, "650 nm": 83}, "permittivity_at_633_nm": {"ε1": -26, "ε2": 16}, "interband_ε2": {"0.5 eV": 161, "0.75 eV": 119, "1 eV": 76, "1.25 eV": 47, "1.5 eV": 32, "2 eV": 15, "3 eV": 4.4, "5 eV": 1.1}, "plasmonic_quality_−ε1/ε2_at_633_nm": 1.7, "colour_CIELAB": {"L*": 93, "a*": 0, "b*": -1, "C*": 1}, "sunlight_absorbed_by_an_opaque_piece_percent": 17, "daylight_through_a_10_nm_film_percent": 22, "width_of_hyperbolic_range_eV": 0.0, "absorption_of_a_small_sphere_in_water_um2_per_um3": {"400 to 700 nm": 8.8, "700 to 1350 nm": 1.9}, "mean_interband_ε2_from_800_to_2500_nm": 82}, "structure": {"cell": {"a": 6.563, "c": 10.353}, "sites": [["La", "1a", 0, 0, 0], ["Mg", "1b", 0, 0, 0.5], ["Mg", "2h", "1/3", "2/3", 0.2372], ["Mg", "3j", 0.5085, 0.4915, 0], ["Mg", "3k", 0.4974, 0.5026, 0.5], ["Mg", "6n", 0.8313, 0.1687, 0.2584]], "relaxed_in": "r²SCAN", "starting_structure": "a calculated one from the Alexandria database"}, "ground_state": {"method": "r²SCAN", "program": "dft", "energy_above_hull_meV_per_atom": 77, "magnetic_order": "none"}, "notes_on_the_results": {"notes": ["The free electrons' plasma energy is 3.71 eV (4.2 across c and 2.5 along c). The plasmon is given for light polarised across c, where the crystal conducts best. With the transitions between bands, the lowest plasmon lies at 10.83 eV, where that polarisation's ε₁ rises through zero and ε₂, with the free electrons' part, is 0.10.", "For light polarised across c, the ε₂ of the transitions between bands is already over 1 at 0.3 eV, the lowest energy that is looked at, so no onset is given. A clear window, in which it stays under 1 just above the plasmon, is looked for only where the plasmon lies under 5 eV.", "At 633 nm, depending on the polarisation, it reflects 82% across c and 84% along c, a contrast of 2 points.", "The absorption of a small sphere of it in water has no strong, clear peak between 0.5 and 5 eV, but rises to 397 μm² per μm³ by 5 eV. The sphere's plasmon needs ε₁ near −3.5 and a small ε₂.", "From 0.3 eV, the lowest energy that is looked at, to 0.68 eV, ε₁ is negative for one polarisation and positive for another. But to count as hyperbolic it has to be larger in size than ε₂ in both, and no such range is 0.05 eV wide. Within that stretch it comes nearest at 0.48 eV, where ε is −73 + 190i across c and 26 + 147i along c."]}, "run_times": {"this_property": ["r²SCAN single point with independent-particle optics (16 atoms, 245 k-points, 204 bands, k·p interpolation between the k-points): 2.8 min on 4 vCPUs (AMD EPYC)."]}}